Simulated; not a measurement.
{"formula": "NiS2", "space_group": "Pa-3", "property": "magnetic ground state among collinear orders", "method": {"name": "r²SCAN", "program": "dft", "known_error": "On insulators without a U in our tests, it told rightly whether a magnet has a net moment or is an antiferromagnet in 124 of 135, missed measured ordered moments by 0.4 μB on average, and gave an order to 9 of 22 that really have none."}, "notes": ["The moments are spins alone, and a site's is that within a sphere whose radius is about 0.4 of its atom's shortest bond.", "r²SCAN's large moments can open a gap in a chalcogenide or pnictide of Fe, Co or Ni that is really a metal, as FeSe is, though a real gap may also be over twice as wide."], "caution": "Some of these results are doubtful; see the notes after them.", "structure": {"cell": {"a": 5.695}, "sites": [["Ni", "4a", 0, 0, 0], ["S", "8c", 0.3953, 0.3953, 0.3953]], "relaxed_in": "r²SCAN", "starting_structure": "a measured one from the Crystallography Open Database"}, "values": {"magnetic_order": "antiferromagnetic", "kind_of_order_is_decided_in_this_method": true, "net_moment_μB_per_formula_unit": 0.0, "site_moments_μB": {"Ni": [1.3, -1.3], "S": [0.15, -0.15, 0.05, -0.05]}, "list_of_orders": [{"order": "the ground state's order (spins opposed in half of the Ni–Ni pairs at 4.03 Å and all at 5.70 Å)", "energy_meV_per_magnetic_atom": -88}, {"order": "spins opposed in 2/3 of the Ni–Ni pairs at 4.03 Å and 1/3 at 5.70 Å", "energy_meV_per_magnetic_atom": -87}, {"order": "spins opposed in half of the Ni–Ni pairs at 4.03 Å and 2/3 at 5.70 Å", "energy_meV_per_magnetic_atom": -81}, {"order": "spins opposed in 2/3 of the Ni–Ni pairs at 4.03 Å and none at 5.70 Å", "energy_meV_per_magnetic_atom": -75}, {"order": "parallel spins", "energy_meV_per_magnetic_atom": 0}]}, "measured": ["The measured magnetic order is antiferromagnetic, noncollinear, with weak ferromagnetism below 30 K (quoted by Yasui et al., arXiv:2407.19636, 2024).", "The measured ordered moment of its Ni atoms is 1.2 μB, at 1.5 K, by neutron diffraction, on a powder (Iraola et al., arXiv:2504.02063, 2025).", "A real order can be non-collinear, or repeat over a longer distance than any of the few arrangements that are calculated.", "An ordered moment that is measured by neutrons includes the orbital part, and in an antiferromagnet is lowered by zero-point fluctuations of the spins, while a calculated one is the spin within a sphere."], "ground_state": {"method": "r²SCAN", "program": "dft", "energy_above_hull_meV_per_atom": 0}, "notes_on_the_results": {"notes": ["By their coarse meshes of k-points, the list's energies can be several meV off.", "Learned potentials relaxed some other structures of this formula and put them higher, and DFT didn't calculate them, so one may still be lower.", "Spins are opposed in half of the Ni–Ni pairs at 4.03 Å and in all at 5.69 Å.", "This is the lowest state found from eight collinear starts. The list's distances and energies, per Ni, are from rougher runs with fewer k-points, on the structure relaxed from parallel spins. With the two compared states relaxed and with the full k-points, this state lies 90 meV per Ni below parallel spins. The list leaves out further states, from −54 up. In the list, the states at −75 and 0 are metals."]}}